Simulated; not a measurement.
{"formula": "Sr5V3O12F", "space_group": "P6_3/m", "property": "point defect", "of": {"defect": "Gd on Sr's site", "site": ["Sr", "6h", 0.0097, 0.2494, 0.25]}, "method": {"name": "HSE06 supercell at one k-point, with the atoms held where r²SCAN left them after a search in PBEsol, and corrected for its size, with the 4f electrons of Gd held in the core, as many as Gd³⁺ has", "program": "VASP 6.6.1, with our DFT code for the band gap and the permittivities, and pydefect 0.10.1 for the correction", "known_error": "This sort of defect wasn't checked systematically, but donors' levels deeper than 0.1 eV were 0.3 eV from measured ones on average, and anion vacancies' 0.5 eV; any level at which the 4f shell of Gd gains or loses an electron is missing, and so is any charge that needs one."}, "notes": ["Charges from +1 to −1 were calculated, in a supercell of 84 atoms whose images lie 10.0 Å apart. There, at one mean-value k-point, away from Γ, VASP relaxed twelve defect structures with PBEsol, and then, with r²SCAN, the best at each charge that the defect held. A relaxation stops, often at its first step in the second functional, once it is predicted to gain under 4 meV more in the first or 8 meV in the second, and that gain is counted. One that runs out of steps may have up to 50 meV left. The size correction (after Kumagai and Oba) uses a static permittivity of 8.3 to 10.6 by axis. Of two sites it is on the one that is lowest at a charge of +1, by 0.01 eV in PBEsol. Its other charges were started only there, and on another site its levels may differ.", "The 4f electrons of Gd are held in the core, so any band edge, level or trapping that they would bring is left out.", "Each charge's spin was chosen at a k-point that splits degenerate levels, and in PBEsol unless another came close there, so a higher one may be the true one. Only the nearest neighbours are listed, so longer bonds may be left out.", "In such a compound of V, HSE06's gap may be too wide as well as too narrow, and the levels' depths err with it.", "The remaining notes are on the crystal's structure and ground state.", "In our tests on thirteen oxides of pentavalent V, the gap in r²SCAN was from 13% narrower than the measured one to 30% wider, and more often wider."], "caution": "Some of these results are doubtful; see the notes after them.", "structure": {"cell": {"a": 10.008, "c": 7.43}, "sites": [["Sr", "4f", "1/3", "2/3", 0.0011], ["Sr", "6h", 0.0097, 0.2494, 0.25], ["V", "6h", 0.3991, 0.3678, 0.25], ["O", "6h", 0.1656, 0.6825, 0.25], ["O", "6h", 0.5297, 0.1268, 0.25], ["O", "12i", 0.0918, 0.3411, 0.5675], ["F", "2a", 0, 0, 0.25]], "relaxed_in": "r²SCAN", "starting_structure": "a calculated one from the Materials Project"}, "values": {"host_band_gap_eV": 5.66, "stable_charges": null, "transition_levels": [{"charges": "+1/0", "above_valence_band_eV": 4.6, "below_conduction_band_eV": 1.06}, {"charges": "0/-1", "above_valence_band_eV": null, "below_conduction_band_eV": null}]}, "ground_state": {"method": "r²SCAN", "program": "our DFT code", "energy_above_hull_meV_per_atom": 0, "magnetic_order": "none"}, "notes_on_the_results": {"notes": ["VASP then ran HSE06 on three of the defect's structures and on the perfect cell, with the atoms held. Those are the states that were stable in r²SCAN or might become so, and the hybrid hasn't tested any other charge. The valence-band top is the perfect cell's highest level, moved by r²SCAN's step from its k-point to the true top, and the gap of 5.7 eV is HSE06's by our DFT code.", "The study in r²SCAN has these doubts. At a charge of −1, but for the move of the conduction-band bottom to HSE06's, electrons are bound hardly more deeply than in the perfect crystal, if at all, and may lie on the host. So that charge isn't counted. Whether a charge more negative than 0 is stable isn't known, since that turns on an energy that this method can't give. The hybrid ran only on its structures, so a level beside a charge of −1 isn't settled here either.", "As the Fermi level rises through the gap, the defect's charge seems to go from +1 to 0, then −1. (+1/0) lies 4.60 eV above the valence-band top and 1.06 eV below the conduction-band bottom. (0/−1) isn't settled, and came out 5.17 eV above the valence-band top and 0.49 eV below the conduction-band bottom.", "Counting from the valence-band top, the study from r²SCAN's energies, in the same gap, has (+1/0) at 4.58 eV; (0/−1) at 4.99 eV. Not all of that study's levels are settled.", "At a charge of +1, it has 1 F at 2.27 Å and 6 O at 2.31 to 2.55 Å, where Sr had 1 F at 2.45 Å and 6 O at 2.51 to 2.78 Å. At a charge of 0, with one unpaired electron and 90% of the atoms' spin on one V, it has 6 O at 2.28 to 2.58 Å and 1 F at 2.29 Å, where Sr had 1 F at 2.45 Å and 6 O at 2.51 to 2.78 Å. At a charge of −1, with two unpaired electrons and 94% of the atoms' spin on two V, it has 6 O at 2.28 to 2.52 Å and 1 F at 2.30 Å, where Sr had 1 F at 2.45 Å and 6 O at 2.51 to 2.78 Å.", "At a charge of −1, HSE06 leaves a force of 2.4 eV/Å, net of any in the perfect cell, on an atom, so that state might gain up to some tenths of an eV by relaxing."]}, "run_times": {"this_property": ["Our DFT code, r²SCAN single point (42 atoms, 3×3×3 k-mesh): 19 s on 4 vCPUs (AMD EPYC).", "Our DFT code, HSE06 single point with band energies (42 atoms, 12 k-points, bands at 6 k-points): 4.7 min on 16 vCPUs (AMD EPYC).", "Our DFT code, r²SCAN single point with band energies (42 atoms, 36 k-points, bands at 4 k-points): 13 s on 16 vCPUs (AMD EPYC).", "Our DFT code, r²SCAN DFPT Γ-point phonons, permittivity and Born charges with their ground state (42 atoms, 3×3×3 k-mesh, further k-points of its own for the field's response): 3.0 min on 16 vCPUs (AMD EPYC).", "pydefect, finite-size charge corrections, 14 runs: 2 to 3 s each on 4 vCPUs, summing to 34 s.", "Its runs, timed or not, include those on the perfect crystal, and the semilocal search for the defect's structures."]}}